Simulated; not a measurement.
{"material": "amorphous Al₀.₉Si₀.₁O₀.₉₄N₀.₄ on GaN", "family": "amorphous insulators on GaN and silicon carbide", "design": {"channel": "GaN", "host": "Al", "guest": "Si", "share": 0.1, "nitrogen": 0.3}, "what": "one periodic stack of amorphous Al₀.₉Si₀.₁O₀.₉₄N₀.₄ and GaN(0001), with two interfaces", "formula": "Al52Ga120H18N146O60Si6", "method": "Quenched from the melt with the learned potential PET-MAD, and partly relaxed in r²SCAN with the channel's inner planes held. The barriers use this stack's line-up, HSE06 edges for the channel, and dielectric-dependent PBE0 edges for the vibrating glass. The channel is two mirrored halves, whose backs are capped with hydrogen and face each other across a gap.", "check_against_measurements": {"summary": "Barriers for holes were compared with 18 photoemission values from three groups, mostly of simple oxides on GaN. A change of insulator within one group's values was 0.63 eV off, against 1.03 eV for predicting no change, but among the metal oxides alone it was hardly better than predicting no change. Barriers for electrons failed the same check (1.6 eV off, no better than no change), and oxynitrides, the interface's own dipole and the other properties are unchecked.", "properties": {"barrier for holes": {"bar": "missed, with an error in a change of 0.63 eV, where 0.5 was allowed and predicting no change gives 1.03", "least_change_taken_as_resolved": "0.65 eV"}}, "failed": {"barrier for electrons": "an error in a change of 1.63 eV, against a bar of 0.50 and 1.60 for predicting no change"}}, "known_limit": "Against 12 measured cases on GaN and SiC, ten of this method's conduction edges were within about 0.8 eV, as often high as low. MgO's was about 3 eV too low, and that of an oxide of Al and Ti 1.5 eV too high. So a change in the barrier for electrons between insulators was no better than predicting none.", "caveats": ["By our own rule, a cell is partly crystallised if its cations' strongest Bragg peak is over half a perfect crystal's. Glassy ones have 0.15 to 0.4 of it, and some lie between.", "The hybrid's gaps of these glasses can miss those of real films by about 2 eV either way. Silica's is 9.9 eV against a measured 8.9 (Afanas'ev and Stesmans, 2000), and MgO's barriers on GaN are 2.3 eV for holes and 0.1 for electrons, against a measured 1.2 and 2.8 (Supardan and colleagues, 2019)."], "against_photoemission": "This very pair wasn't compared. In the check's Al₂O₃ on GaN, the insulator's conduction edge over the channel's valence edge is 0.13 eV above the median of 3 series of measurements (whose values span 0.8 eV), and the barrier for holes is within 0.1 eV of the median of 2 series of measurements (whose values span 0.8 eV). Nitrogen moves the valence edge, and this design may miss by another amount.", "quench_ps": 13.8, "partly_crystallised": false, "strongest_bragg_peak_of_the_cations": 0.235, "barriers_ev": {"electrons": 2.294, "holes": 0.162}, "r2scan_gap_at_one_k_point_ev": 0.566, "largest_force_left_ev_angstrom": 0.061, "structure_from_learned_potential": {"lattice_angstrom": [[9.567, 5.524, 0.0], [-9.567, 5.524, 0.0], [0.0, 0.0, 45.877]], "sites_fractional": [["Ga", 0.0016, 0.5047, 0.6095], ["Ga", 0.1681, 0.8369, 0.6099], ["Ga", 0.0024, 0.0046, 0.6136], ["Ga", 0.1642, 0.3385, 0.6128], ["Ga", 0.339, 0.6717, 0.614], ["Ga", 0.3313, 0.1729, 0.6098], ["Ga", 0.4975, 0.5037, 0.6121], ["Ga", 0.6698, 0.8351, 0.6119], ["Ga", 0.5068, 0.0021, 0.6104], ["Ga", 0.6638, 0.3356, 0.6104], ["Ga", 0.8334, 0.6683, 0.6128], ["Ga", 0.8347, 0.1717, 0.6101], ["N", 0.1706, 0.67, 0.5979], ["N", 0.3378, 0.005, 0.5989], ["N", 0.1643, 0.1718, 0.5974], ["N", 0.332, 0.5018, 0.5976], ["N", 0.504, 0.8362, 0.5971], ["N", 0.5, 0.3383, 0.5971], ["N", 0.6661, 0.6672, 0.5981], ["N", 0.8345, 0.0042, 0.5981], ["N", 0.6681, 0.1716, 0.5969], ["N", 0.8323, 0.5009, 0.5978], ["N", 0.0018, 0.8369, 0.5972], ["N", 0.9994, 0.3374, 0.5967], ["Ga", 0.1682, 0.6671, 0.555], ["Ga", 0.3341, 0.0006, 0.555], ["Ga", 0.1652, 0.1672, 0.5552], ["Ga", 0.333, 0.5001, 0.5555], ["Ga", 0.5004, 0.8327, 0.555], ["Ga", 0.5001, 0.3347, 0.5547], ["Ga", 0.6664, 0.6665, 0.5554], ["Ga", 0.8336, 0.0001, 0.5554], ["Ga", 0.667, 0.1673, 0.5545], ["Ga", 0.8331, 0.5006, 0.5549], ["Ga", 0.9998, 0.834, 0.5552], ["Ga", 0.0006, 0.3337, 0.5545], ["N", 0.0, 0.5, 0.541], ["N", 0.1667, 0.8333, 0.541], ["N", 0.0, 0.0, 0.541], ["N", 0.1667, 0.3333, 0.541], ["N", 0.3333, 0.6667, 0.541], ["N", 0.3333, 0.1667, 0.541], ["N", 0.5, 0.5, 0.541], ["N", 0.6667, 0.8333, 0.541], ["N", 0.5, 0.0, 0.541], ["N", 0.6667, 0.3333, 0.541], ["N", 0.8333, 0.6667, 0.541], ["N", 0.8333, 0.1667, 0.541], ["Ga", 0.0, 0.5, 0.4984], ["Ga", 0.1667, 0.8333, 0.4984], ["Ga", 0.0, 0.0, 0.4984], ["Ga", 0.1667, 0.3333, 0.4984], ["Ga", 0.3333, 0.6667, 0.4984], ["Ga", 0.3333, 0.1667, 0.4984], ["Ga", 0.5, 0.5, 0.4984], ["Ga", 0.6667, 0.8333, 0.4984], ["Ga", 0.5, 0.0, 0.4984], ["Ga", 0.6667, 0.3333, 0.4984], ["Ga", 0.8333, 0.6667, 0.4984], ["Ga", 0.8333, 0.1667, 0.4984], ["N", 0.1667, 0.6667, 0.4844], ["N", 0.3333, 1.0, 0.4844], ["N", 0.1667, 0.1667, 0.4844], ["N", 0.3333, 0.5, 0.4844], ["N", 0.5, 0.8333, 0.4844], ["N", 0.5, 0.3333, 0.4844], ["N", 0.6667, 0.6667, 0.4844], ["N", 0.8333, 1.0, 0.4844], ["N", 0.6667, 0.1667, 0.4844], ["N", 0.8333, 0.5, 0.4844], ["N", 0.0, 0.8333, 0.4844], ["N", 1.0, 0.3333, 0.4844], ["Ga", 0.1667, 0.6667, 0.4417], ["Ga", 0.3333, 1.0, 0.4417], ["Ga", 0.1667, 0.1667, 0.4417], ["Ga", 0.3333, 0.5, 0.4417], ["Ga", 0.5, 0.8333, 0.4417], ["Ga", 0.5, 0.3333, 0.4417], ["Ga", 0.6667, 0.6667, 0.4417], ["Ga", 0.8333, 1.0, 0.4417], ["Ga", 0.6667, 0.1667, 0.4417], ["Ga", 0.8333, 0.5, 0.4417], ["Ga", 0.0, 0.8333, 0.4417], ["Ga", 1.0, 0.3333, 0.4417], ["N", 0.0, 0.5, 0.4278], ["N", 0.1667, 0.8333, 0.4278], ["N", 0.0, 0.0, 0.4278], ["N", 0.1667, 0.3333, 0.4278], ["N", 0.3333, 0.6667, 0.4278], ["N", 0.3333, 0.1667, 0.4278], ["N", 0.5, 0.5, 0.4278], ["N", 0.6667, 0.8333, 0.4278], ["N", 0.5, 0.0, 0.4278], ["N", 0.6667, 0.3333, 0.4278], ["N", 0.8333, 0.6667, 0.4278], ["N", 0.8333, 0.1667, 0.4278], ["Ga", 0.0, 0.5, 0.3851], ["Ga", 0.1667, 0.8333, 0.3851], ["Ga", 0.0, 0.0, 0.3851], ["Ga", 0.1667, 0.3333, 0.3851], ["Ga", 0.3333, 0.6667, 0.3851], ["Ga", 0.3333, 0.1667, 0.3851], ["Ga", 0.5, 0.5, 0.3851], ["Ga", 0.6667, 0.8333, 0.3851], ["Ga", 0.5, 0.0, 0.3851], ["Ga", 0.6667, 0.3333, 0.3851], ["Ga", 0.8333, 0.6667, 0.3851], ["Ga", 0.8333, 0.1667, 0.3851], ["N", 0.1667, 0.6667, 0.3712], ["N", 0.3333, 1.0, 0.3712], ["N", 0.1667, 0.1667, 0.3712], ["N", 0.3333, 0.5, 0.3712], ["N", 0.5, 0.8333, 0.3712], ["N", 0.5, 0.3333, 0.3712], ["N", 0.6667, 0.6667, 0.3712], ["N", 0.8333, 1.0, 0.3712], ["N", 0.6667, 0.1667, 0.3712], ["N", 0.8333, 0.5, 0.3712], ["N", 0.0, 0.8333, 0.3712], ["N", 1.0, 0.3333, 0.3712], ["H", 0.3333, 1.0, 0.3489], ["H", 0.1667, 0.1667, 0.3489], ["H", 0.3333, 0.5, 0.3489], ["H", 0.5, 0.8333, 0.3489], ["H", 0.6667, 0.6667, 0.3489], ["H", 0.6667, 0.1667, 0.3489], ["H", 0.8333, 0.5, 0.3489], ["H", 0.0, 0.8333, 0.3489], ["H", 1.0, 0.3333, 0.3489], ["Ga", 0.0037, 0.5013, 0.001], ["Ga", 0.1678, 0.841, 0.0012], ["Ga", 0.002, 0.0075, 0.9939], ["Ga", 0.1695, 0.3374, 0.001], ["Ga", 0.3308, 0.6701, 0.9997], ["Ga", 0.3404, 0.1693, 0.9996], ["Ga", 0.4974, 0.5013, 0.0024], ["Ga", 0.6692, 0.833, 0.0042], ["Ga", 0.4979, 0.9932, 0.9991], ["Ga", 0.6656, 0.3256, 0.9987], ["Ga", 0.8369, 0.6615, 0.0019], ["Ga", 0.8374, 0.1727, 0.006], ["N", 0.166, 0.6718, 0.0143], ["N", 0.3392, 0.0046, 0.0147], ["N", 0.1686, 0.1666, 0.012], ["N", 0.3335, 0.5046, 0.0144], ["N", 0.5003, 0.8276, 0.0146], ["N", 0.5053, 0.3375, 0.0138], ["N", 0.67, 0.6661, 0.0142], ["N", 0.8366, 0.0001, 0.0132], ["N", 0.6624, 0.1623, 0.0154], ["N", 0.8331, 0.493, 0.0142], ["N", 0.9942, 0.8371, 0.0128], ["N", 0.0082, 0.34, 0.0163], ["Ga", 0.1666, 0.6675, 0.0568], ["Ga", 0.3348, 0.0011, 0.0567], ["Ga", 0.1666, 0.1657, 0.0556], ["Ga", 0.333, 0.5009, 0.057], ["Ga", 0.499, 0.8329, 0.0572], ["Ga", 0.501, 0.3331, 0.0566], ["Ga", 0.6673, 0.6661, 0.0575], ["Ga", 0.8353, 0.9998, 0.057], ["Ga", 0.6645, 0.166, 0.0572], ["Ga", 0.833, 0.498, 0.0569], ["Ga", 0.9994, 0.8348, 0.056], ["Ga", 0.0023, 0.3355, 0.0581], ["N", 0.0, 0.5, 0.0706], ["N", 0.1667, 0.8333, 0.0706], ["N", 0.0, 0.0, 0.0706], ["N", 0.1667, 0.3333, 0.0706], ["N", 0.3333, 0.6667, 0.0706], ["N", 0.3333, 0.1667, 0.0706], ["N", 0.5, 0.5, 0.0706], ["N", 0.6667, 0.8333, 0.0706], ["N", 0.5, 0.0, 0.0706], ["N", 0.6667, 0.3333, 0.0706], ["N", 0.8333, 0.6667, 0.0706], ["N", 0.8333, 0.1667, 0.0706], ["Ga", 0.0, 0.5, 0.1132], ["Ga", 0.1667, 0.8333, 0.1132], ["Ga", 0.0, 0.0, 0.1132], ["Ga", 0.1667, 0.3333, 0.1132], ["Ga", 0.3333, 0.6667, 0.1132], ["Ga", 0.3333, 0.1667, 0.1132], ["Ga", 0.5, 0.5, 0.1132], ["Ga", 0.6667, 0.8333, 0.1132], ["Ga", 0.5, 0.0, 0.1132], ["Ga", 0.6667, 0.3333, 0.1132], ["Ga", 0.8333, 0.6667, 0.1132], ["Ga", 0.8333, 0.1667, 0.1132], ["N", 0.1667, 0.6667, 0.1272], ["N", 0.3333, 1.0, 0.1272], ["N", 0.1667, 0.1667, 0.1272], ["N", 0.3333, 0.5, 0.1272], ["N", 0.5, 0.8333, 0.1272], ["N", 0.5, 0.3333, 0.1272], ["N", 0.6667, 0.6667, 0.1272], ["N", 0.8333, 1.0, 0.1272], ["N", 0.6667, 0.1667, 0.1272], ["N", 0.8333, 0.5, 0.1272], ["N", 0.0, 0.8333, 0.1272], ["N", 1.0, 0.3333, 0.1272], ["Ga", 0.1667, 0.6667, 0.1698], ["Ga", 0.3333, 1.0, 0.1698], ["Ga", 0.1667, 0.1667, 0.1698], ["Ga", 0.3333, 0.5, 0.1698], ["Ga", 0.5, 0.8333, 0.1698], ["Ga", 0.5, 0.3333, 0.1698], ["Ga", 0.6667, 0.6667, 0.1698], ["Ga", 0.8333, 1.0, 0.1698], ["Ga", 0.6667, 0.1667, 0.1698], ["Ga", 0.8333, 0.5, 0.1698], ["Ga", 0.0, 0.8333, 0.1698], ["Ga", 1.0, 0.3333, 0.1698], ["N", 0.0, 0.5, 0.1838], ["N", 0.1667, 0.8333, 0.1838], ["N", 0.0, 0.0, 0.1838], ["N", 0.1667, 0.3333, 0.1838], ["N", 0.3333, 0.6667, 0.1838], ["N", 0.3333, 0.1667, 0.1838], ["N", 0.5, 0.5, 0.1838], ["N", 0.6667, 0.8333, 0.1838], ["N", 0.5, 0.0, 0.1838], ["N", 0.6667, 0.3333, 0.1838], ["N", 0.8333, 0.6667, 0.1838], ["N", 0.8333, 0.1667, 0.1838], ["Ga", 0.0, 0.5, 0.2264], ["Ga", 0.1667, 0.8333, 0.2264], ["Ga", 0.0, 0.0, 0.2264], ["Ga", 0.1667, 0.3333, 0.2264], ["Ga", 0.3333, 0.6667, 0.2264], ["Ga", 0.3333, 0.1667, 0.2264], ["Ga", 0.5, 0.5, 0.2264], ["Ga", 0.6667, 0.8333, 0.2264], ["Ga", 0.5, 0.0, 0.2264], ["Ga", 0.6667, 0.3333, 0.2264], ["Ga", 0.8333, 0.6667, 0.2264], ["Ga", 0.8333, 0.1667, 0.2264], ["N", 0.1667, 0.6667, 0.2404], ["N", 0.3333, 1.0, 0.2404], ["N", 0.1667, 0.1667, 0.2404], ["N", 0.3333, 0.5, 0.2404], ["N", 0.5, 0.8333, 0.2404], ["N", 0.5, 0.3333, 0.2404], ["N", 0.6667, 0.6667, 0.2404], ["N", 0.8333, 1.0, 0.2404], ["N", 0.6667, 0.1667, 0.2404], ["N", 0.8333, 0.5, 0.2404], ["N", 0.0, 0.8333, 0.2404], ["N", 1.0, 0.3333, 0.2404], ["H", 0.3333, 1.0, 0.2626], ["H", 0.1667, 0.1667, 0.2626], ["H", 0.3333, 0.5, 0.2626], ["H", 0.5, 0.8333, 0.2626], ["H", 0.6667, 0.6667, 0.2626], ["H", 0.6667, 0.1667, 0.2626], ["H", 0.8333, 0.5, 0.2626], ["H", 0.0, 0.8333, 0.2626], ["H", 1.0, 0.3333, 0.2626], ["Al", 0.7508, 0.8086, 0.865], ["O", 0.8498, 0.7195, 0.758], ["O", 0.4679, 0.47, 0.6533], ["Si", 0.9214, 0.6151, 0.7639], ["O", 0.5897, 0.8838, 0.7041], ["N", 0.1079, 0.993, 0.809], ["O", 0.5805, 0.0482, 0.8123], ["Al", 0.5092, 0.9978, 0.719], ["Al", 0.1564, 0.1097, 0.7761], ["Al", 0.1998, 0.1872, 0.9417], ["O", 0.0311, 0.2068, 0.8391], ["Al", 0.9041, 0.3499, 0.8837], ["O", 0.8271, 0.2469, 0.7582], ["Al", 0.1637, 0.8931, 0.929], ["N", 0.3289, 0.2501, 0.7583], ["N", 0.2913, 0.3081, 0.91], ["O", 0.515, 0.9017, 0.9], ["Al", 0.9784, 0.8029, 0.8775], ["Al", 0.2885, 0.0291, 0.8243], ["Al", 0.667, 0.1761, 0.6664], ["Al", 0.5218, 0.8335, 0.765], ["O", 0.1673, 0.9027, 0.9655], ["O", 0.5155, 0.547, 0.962], ["N", 0.3818, 0.6816, 0.6534], ["Al", 0.1326, 0.6522, 0.8458], ["Al", 0.6432, 0.3889, 0.7336], ["N", 0.2108, 0.4826, 0.8051], ["O", 0.8587, 0.0406, 0.7328], ["O", 0.5643, 0.0074, 0.6497], ["O", 0.708, 0.4661, 0.8473], ["O", 0.3656, 0.8803, 0.6928], ["Al", 0.8477, 0.836, 0.6652], ["Al", 0.636, 0.5705, 0.8308], ["Al", 0.6577, 0.18, 0.7808], ["Al", 0.7289, 0.8762, 0.7209], ["Al", 0.2638, 0.8538, 0.761], ["O", 0.3491, 0.7557, 0.7479], ["O", 0.3826, 0.9887, 0.8507], ["N", 0.1484, 0.3673, 0.6537], ["Al", 0.9668, 0.7871, 0.817], ["N", 0.0633, 0.2069, 0.7659], ["O", 0.3448, 0.5144, 0.7052], ["N", 0.5273, 0.4959, 0.7972], ["Al", 0.8382, 0.4572, 0.9437], ["Al", 0.4848, 0.3259, 0.6673], ["N", 0.8456, 0.4945, 0.7366], ["Al", 0.9906, 0.6628, 0.6652], ["Al", 0.4285, 0.8796, 0.8219], ["Al", 0.8723, 0.1224, 0.7676], ["O", 0.1773, 0.3592, 0.9604], ["O", 0.6827, 0.9201, 0.8505], ["O", 0.8432, 0.2316, 0.6508], ["N", 0.0695, 0.7727, 0.8495], ["Al", 0.33, 0.1432, 0.7242], ["Si", 0.4637, 0.3078, 0.7845], ["Al", 0.8833, 0.9028, 0.928], ["Al", 0.3308, 0.5077, 0.666], ["O", 0.2375, 0.0261, 0.6916], ["Al", 0.4285, 0.4869, 0.9238], ["N", 0.3245, 0.7317, 0.8536], ["N", 0.0044, 0.0672, 0.9507], ["O", 0.8323, 0.4519, 0.9046], ["N", 0.7723, 0.1813, 0.8698], ["N", 0.5954, 0.296, 0.7689], ["N", 0.3373, 0.5769, 0.9109], ["Si", 0.2251, 0.8775, 0.6838], ["Al", 0.7461, 0.1283, 0.8318], ["Al", 0.9426, 0.1981, 0.9385], ["O", 0.3462, 0.5085, 0.7577], ["N", 0.9995, 0.4648, 0.8508], ["O", 0.6894, 0.8387, 0.6534], ["O", 0.9616, 0.341, 0.6989], ["N", 0.5173, 0.9744, 0.9595], ["Al", 0.3674, 0.878, 0.8789], ["N", 0.4996, 0.7664, 0.802], ["Al", 0.4078, 0.4157, 0.7294], ["N", 0.7724, 0.7528, 0.82], ["O", 0.7976, 0.5856, 0.9615], ["Si", 0.3135, 0.181, 0.8917], ["Al", 0.4116, 0.8278, 0.9343], ["O", 0.6199, 0.298, 0.6512], ["Al", 0.9238, 0.3845, 0.7329], ["O", 0.2163, 0.0615, 0.9163], ["N", 0.6023, 0.4913, 0.9185], ["O", 0.067, 0.7629, 0.699], ["Al", 0.7021, 0.0123, 0.8889], ["Al", 0.2822, 0.587, 0.732], ["Al", 0.0721, 0.0769, 0.8416], ["O", 0.0081, 0.5092, 0.9591], ["O", 0.3938, 0.2026, 0.8117], ["O", 0.084, 0.995, 0.7422], ["O", 0.7973, 0.6835, 0.8805], ["O", 0.9968, 0.5081, 0.6534], ["O", 0.7986, 0.0334, 0.7999], ["O", 0.7703, 0.1026, 0.9231], ["Al", 0.1981, 0.3928, 0.8953], ["Al", 0.1653, 0.1209, 0.6706], ["O", 0.357, 0.0067, 0.7393], ["Al", 0.8502, 0.4507, 0.8254], ["O", 0.6429, 0.78, 0.7532], ["O", 0.7701, 0.8961, 0.9001], ["O", 0.5914, 0.5215, 0.7389], ["O", 0.1754, 0.2085, 0.7038], ["Al", 0.6894, 0.8623, 0.8139], ["N", 0.4749, 0.3098, 0.707], ["Si", 0.9979, 0.36, 0.665], ["O", 0.8482, 0.2158, 0.9679], ["O", 0.3653, 0.2294, 0.9598], ["O", 0.7881, 0.2832, 0.8111], ["O", 0.6248, 0.159, 0.7027], ["O", 0.3006, 0.6747, 0.9595], ["N", 0.6667, 0.3, 0.9558], ["O", 0.1069, 0.4796, 0.7444], ["O", 0.253, 0.4442, 0.8602], ["O", 0.4713, 0.2164, 0.8999], ["Al", 0.1663, 0.5071, 0.9416], ["O", 0.3245, 0.197, 0.6499], ["O", 0.1649, 0.8092, 0.6513], ["O", 0.2395, 0.1302, 0.8605], ["Si", 0.6757, 0.6118, 0.9467], ["O", 0.0809, 0.7515, 0.7537], ["O", 0.9909, 0.8262, 0.9163], ["O", 0.3014, 0.8917, 0.7985], ["O", 0.5861, 0.0082, 0.7555], ["Al", 0.7199, 0.5039, 0.8859], ["Al", 0.1089, 0.3857, 0.8355], ["Al", 0.9814, 0.8182, 0.7284], ["N", 0.0019, 0.0012, 0.6542], ["O", 0.8466, 0.8284, 0.705], ["Al", 0.53, 0.8417, 0.6669], ["Al", 0.043, 0.1266, 0.7287], ["Al", 0.6759, 0.1328, 0.9497], ["Al", 0.3893, 0.6194, 0.8689], ["Al", 0.1582, 0.394, 0.7712], ["O", 0.9495, 0.9337, 0.8622], ["N", 0.9232, 0.6035, 0.8004], ["O", 0.2695, 0.8341, 0.9131], ["N", 0.035, 0.356, 0.9132], ["Al", 0.6658, 0.6392, 0.768], ["N", 0.8459, 0.6765, 0.6533], ["Al", 0.3962, 0.5671, 0.7968], ["O", 0.7488, 0.7793, 0.9518], ["O", 0.5538, 0.6309, 0.8591], ["Al", 0.5208, 0.2946, 0.9347]]}, "structure_after_r2scan": {"lattice_angstrom": [[9.567, 5.524, 0.0], [-9.567, 5.524, 0.0], [0.0, 0.0, 45.877]], "sites_fractional": [["Ga", 1.0, 0.5021, 0.6096], ["Ga", 0.1665, 0.8341, 0.6103], ["Ga", 0.0007, 0.0013, 0.6136], ["Ga", 0.1621, 0.3364, 0.6128], ["Ga", 0.3381, 0.6686, 0.6138], ["Ga", 0.3287, 0.1697, 0.6101], ["Ga", 0.4958, 0.5005, 0.6124], ["Ga", 0.6683, 0.8329, 0.612], ["Ga", 0.5053, 0.9992, 0.6105], ["Ga", 0.6619, 0.3323, 0.6108], ["Ga", 0.8318, 0.6656, 0.6128], ["Ga", 0.833, 0.1694, 0.6099], ["N", 0.169, 0.6677, 0.5979], ["N", 0.3361, 0.0023, 0.599], ["N", 0.1627, 0.1696, 0.5974], ["N", 0.3309, 0.499, 0.5975], ["N", 0.5029, 0.8339, 0.5969], ["N", 0.4983, 0.3352, 0.5973], ["N", 0.6643, 0.6647, 0.5981], ["N", 0.8331, 0.0022, 0.5981], ["N", 0.6664, 0.169, 0.5968], ["N", 0.8304, 0.4977, 0.5978], ["N", 0.0009, 0.8342, 0.597], ["N", 0.9975, 0.3354, 0.5965], ["Ga", 0.168, 0.6669, 0.5552], ["Ga", 0.3338, 0.0002, 0.5553], ["Ga", 0.165, 0.167, 0.5553], ["Ga", 0.333, 0.4998, 0.5556], ["Ga", 0.5004, 0.8326, 0.555], ["Ga", 0.4999, 0.3344, 0.5549], ["Ga", 0.6661, 0.6661, 0.5556], ["Ga", 0.8335, 0.9999, 0.5555], ["Ga", 0.6668, 0.1671, 0.5546], ["Ga", 0.8328, 0.5002, 0.5551], ["Ga", 0.9998, 0.8337, 0.5552], ["Ga", 0.0004, 0.3336, 0.5545], ["N", 0.0, 0.5, 0.541], ["N", 0.1667, 0.8333, 0.541], ["N", 0.0, 0.0, 0.541], ["N", 0.1667, 0.3333, 0.541], ["N", 0.3333, 0.6667, 0.541], ["N", 0.3333, 0.1667, 0.541], ["N", 0.5, 0.5, 0.541], ["N", 0.6667, 0.8333, 0.541], ["N", 0.5, 0.0, 0.541], ["N", 0.6667, 0.3333, 0.541], ["N", 0.8333, 0.6667, 0.541], ["N", 0.8333, 0.1667, 0.541], ["Ga", 0.0, 0.5, 0.4984], ["Ga", 0.1667, 0.8333, 0.4984], ["Ga", 0.0, 0.0, 0.4984], ["Ga", 0.1667, 0.3333, 0.4984], ["Ga", 0.3333, 0.6667, 0.4984], ["Ga", 0.3333, 0.1667, 0.4984], ["Ga", 0.5, 0.5, 0.4984], ["Ga", 0.6667, 0.8333, 0.4984], ["Ga", 0.5, 0.0, 0.4984], ["Ga", 0.6667, 0.3333, 0.4984], ["Ga", 0.8333, 0.6667, 0.4984], ["Ga", 0.8333, 0.1667, 0.4984], ["N", 0.1667, 0.6667, 0.4844], ["N", 0.3333, 1.0, 0.4844], ["N", 0.1667, 0.1667, 0.4844], ["N", 0.3333, 0.5, 0.4844], ["N", 0.5, 0.8333, 0.4844], ["N", 0.5, 0.3333, 0.4844], ["N", 0.6667, 0.6667, 0.4844], ["N", 0.8333, 1.0, 0.4844], ["N", 0.6667, 0.1667, 0.4844], ["N", 0.8333, 0.5, 0.4844], ["N", 0.0, 0.8333, 0.4844], ["N", 1.0, 0.3333, 0.4844], ["Ga", 0.1667, 0.6667, 0.4417], ["Ga", 0.3333, 1.0, 0.4417], ["Ga", 0.1667, 0.1667, 0.4417], ["Ga", 0.3333, 0.5, 0.4417], ["Ga", 0.5, 0.8333, 0.4417], ["Ga", 0.5, 0.3333, 0.4417], ["Ga", 0.6667, 0.6667, 0.4417], ["Ga", 0.8333, 1.0, 0.4417], ["Ga", 0.6667, 0.1667, 0.4417], ["Ga", 0.8333, 0.5, 0.4417], ["Ga", 0.0, 0.8333, 0.4417], ["Ga", 1.0, 0.3333, 0.4417], ["N", 0.0, 0.5, 0.4278], ["N", 0.1667, 0.8333, 0.4278], ["N", 0.0, 0.0, 0.4278], ["N", 0.1667, 0.3333, 0.4278], ["N", 0.3333, 0.6667, 0.4278], ["N", 0.3333, 0.1667, 0.4278], ["N", 0.5, 0.5, 0.4278], ["N", 0.6667, 0.8333, 0.4278], ["N", 0.5, 0.0, 0.4278], ["N", 0.6667, 0.3333, 0.4278], ["N", 0.8333, 0.6667, 0.4278], ["N", 0.8333, 0.1667, 0.4278], ["Ga", 0.0, 0.5, 0.3851], ["Ga", 0.1667, 0.8333, 0.3851], ["Ga", 0.0, 0.0, 0.3851], ["Ga", 0.1667, 0.3333, 0.3851], ["Ga", 0.3333, 0.6667, 0.3851], ["Ga", 0.3333, 0.1667, 0.3851], ["Ga", 0.5, 0.5, 0.3851], ["Ga", 0.6667, 0.8333, 0.3851], ["Ga", 0.5, 0.0, 0.3851], ["Ga", 0.6667, 0.3333, 0.3851], ["Ga", 0.8333, 0.6667, 0.3851], ["Ga", 0.8333, 0.1667, 0.3851], ["N", 0.1667, 0.6667, 0.3712], ["N", 0.3333, 1.0, 0.3712], ["N", 0.1667, 0.1667, 0.3712], ["N", 0.3333, 0.5, 0.3712], ["N", 0.5, 0.8333, 0.3712], ["N", 0.5, 0.3333, 0.3712], ["N", 0.6667, 0.6667, 0.3712], ["N", 0.8333, 1.0, 0.3712], ["N", 0.6667, 0.1667, 0.3712], ["N", 0.8333, 0.5, 0.3712], ["N", 0.0, 0.8333, 0.3712], ["N", 1.0, 0.3333, 0.3712], ["H", 0.3333, 1.0, 0.3489], ["H", 0.1667, 0.1667, 0.3489], ["H", 0.3333, 0.5, 0.3489], ["H", 0.5, 0.8333, 0.3489], ["H", 0.6667, 0.6667, 0.3489], ["H", 0.6667, 0.1667, 0.3489], ["H", 0.8333, 0.5, 0.3489], ["H", 0.0, 0.8333, 0.3489], ["H", 1.0, 0.3333, 0.3489], ["Ga", 0.0043, 0.5003, 0.9999], ["Ga", 0.1671, 0.839, 0.0011], ["Ga", 0.0009, 0.0051, 0.9939], ["Ga", 0.1691, 0.3367, 0.0002], ["Ga", 0.3312, 0.6685, 0.9991], ["Ga", 0.3393, 0.1672, 0.9996], ["Ga", 0.4961, 0.4995, 0.0025], ["Ga", 0.6688, 0.831, 0.0029], ["Ga", 0.4972, 0.9921, 0.9994], ["Ga", 0.6653, 0.3238, 0.9983], ["Ga", 0.8347, 0.6588, 0.0011], ["Ga", 0.8374, 0.1721, 0.0058], ["N", 0.1662, 0.6703, 0.014], ["N", 0.3376, 0.0029, 0.0149], ["N", 0.1679, 0.1656, 0.0119], ["N", 0.3331, 0.5034, 0.0145], ["N", 0.5005, 0.8262, 0.0144], ["N", 0.5045, 0.3357, 0.0136], ["N", 0.6693, 0.6643, 0.0141], ["N", 0.8358, 0.9987, 0.0131], ["N", 0.6627, 0.1616, 0.0155], ["N", 0.8336, 0.4921, 0.0138], ["N", 0.9928, 0.8344, 0.0126], ["N", 0.0081, 0.3396, 0.0161], ["Ga", 0.1665, 0.6671, 0.0564], ["Ga", 0.3345, 0.001, 0.0567], ["Ga", 0.1664, 0.1658, 0.0554], ["Ga", 0.3326, 0.5008, 0.0568], ["Ga", 0.4992, 0.8325, 0.0569], ["Ga", 0.501, 0.3329, 0.0564], ["Ga", 0.6673, 0.6661, 0.0571], ["Ga", 0.8349, 0.9993, 0.0566], ["Ga", 0.6645, 0.1661, 0.0571], ["Ga", 0.8333, 0.4978, 0.0564], ["Ga", 0.9988, 0.8344, 0.0557], ["Ga", 0.0025, 0.3359, 0.0577], ["N", 0.0, 0.5, 0.0706], ["N", 0.1667, 0.8333, 0.0706], ["N", 0.0, 0.0, 0.0706], ["N", 0.1667, 0.3333, 0.0706], ["N", 0.3333, 0.6667, 0.0706], ["N", 0.3333, 0.1667, 0.0706], ["N", 0.5, 0.5, 0.0706], ["N", 0.6667, 0.8333, 0.0706], ["N", 0.5, 0.0, 0.0706], ["N", 0.6667, 0.3333, 0.0706], ["N", 0.8333, 0.6667, 0.0706], ["N", 0.8333, 0.1667, 0.0706], ["Ga", 0.0, 0.5, 0.1132], ["Ga", 0.1667, 0.8333, 0.1132], ["Ga", 0.0, 0.0, 0.1132], ["Ga", 0.1667, 0.3333, 0.1132], ["Ga", 0.3333, 0.6667, 0.1132], ["Ga", 0.3333, 0.1667, 0.1132], ["Ga", 0.5, 0.5, 0.1132], ["Ga", 0.6667, 0.8333, 0.1132], ["Ga", 0.5, 0.0, 0.1132], ["Ga", 0.6667, 0.3333, 0.1132], ["Ga", 0.8333, 0.6667, 0.1132], ["Ga", 0.8333, 0.1667, 0.1132], ["N", 0.1667, 0.6667, 0.1272], ["N", 0.3333, 1.0, 0.1272], ["N", 0.1667, 0.1667, 0.1272], ["N", 0.3333, 0.5, 0.1272], ["N", 0.5, 0.8333, 0.1272], ["N", 0.5, 0.3333, 0.1272], ["N", 0.6667, 0.6667, 0.1272], ["N", 0.8333, 1.0, 0.1272], ["N", 0.6667, 0.1667, 0.1272], ["N", 0.8333, 0.5, 0.1272], ["N", 0.0, 0.8333, 0.1272], ["N", 1.0, 0.3333, 0.1272], ["Ga", 0.1667, 0.6667, 0.1698], ["Ga", 0.3333, 1.0, 0.1698], ["Ga", 0.1667, 0.1667, 0.1698], ["Ga", 0.3333, 0.5, 0.1698], ["Ga", 0.5, 0.8333, 0.1698], ["Ga", 0.5, 0.3333, 0.1698], ["Ga", 0.6667, 0.6667, 0.1698], ["Ga", 0.8333, 1.0, 0.1698], ["Ga", 0.6667, 0.1667, 0.1698], ["Ga", 0.8333, 0.5, 0.1698], ["Ga", 0.0, 0.8333, 0.1698], ["Ga", 1.0, 0.3333, 0.1698], ["N", 0.0, 0.5, 0.1838], ["N", 0.1667, 0.8333, 0.1838], ["N", 0.0, 0.0, 0.1838], ["N", 0.1667, 0.3333, 0.1838], ["N", 0.3333, 0.6667, 0.1838], ["N", 0.3333, 0.1667, 0.1838], ["N", 0.5, 0.5, 0.1838], ["N", 0.6667, 0.8333, 0.1838], ["N", 0.5, 0.0, 0.1838], ["N", 0.6667, 0.3333, 0.1838], ["N", 0.8333, 0.6667, 0.1838], ["N", 0.8333, 0.1667, 0.1838], ["Ga", 0.0, 0.5, 0.2264], ["Ga", 0.1667, 0.8333, 0.2264], ["Ga", 0.0, 0.0, 0.2264], ["Ga", 0.1667, 0.3333, 0.2264], ["Ga", 0.3333, 0.6667, 0.2264], ["Ga", 0.3333, 0.1667, 0.2264], ["Ga", 0.5, 0.5, 0.2264], ["Ga", 0.6667, 0.8333, 0.2264], ["Ga", 0.5, 0.0, 0.2264], ["Ga", 0.6667, 0.3333, 0.2264], ["Ga", 0.8333, 0.6667, 0.2264], ["Ga", 0.8333, 0.1667, 0.2264], ["N", 0.1667, 0.6667, 0.2404], ["N", 0.3333, 1.0, 0.2404], ["N", 0.1667, 0.1667, 0.2404], ["N", 0.3333, 0.5, 0.2404], ["N", 0.5, 0.8333, 0.2404], ["N", 0.5, 0.3333, 0.2404], ["N", 0.6667, 0.6667, 0.2404], ["N", 0.8333, 1.0, 0.2404], ["N", 0.6667, 0.1667, 0.2404], ["N", 0.8333, 0.5, 0.2404], ["N", 0.0, 0.8333, 0.2404], ["N", 1.0, 0.3333, 0.2404], ["H", 0.3333, 1.0, 0.2626], ["H", 0.1667, 0.1667, 0.2626], ["H", 0.3333, 0.5, 0.2626], ["H", 0.5, 0.8333, 0.2626], ["H", 0.6667, 0.6667, 0.2626], ["H", 0.6667, 0.1667, 0.2626], ["H", 0.8333, 0.5, 0.2626], ["H", 0.0, 0.8333, 0.2626], ["H", 1.0, 0.3333, 0.2626], ["Al", 0.7468, 0.798, 0.865], ["O", 0.8399, 0.7062, 0.7585], ["O", 0.4616, 0.4603, 0.6531], ["Si", 0.9117, 0.6017, 0.7644], ["O", 0.5857, 0.8747, 0.7041], ["N", 0.0998, 0.9762, 0.8095], ["O", 0.5682, 0.0318, 0.8126], ["Al", 0.5049, 0.9857, 0.7192], ["Al", 0.1491, 0.0956, 0.7767], ["Al", 0.1952, 0.1621, 0.9405], ["O", 0.0253, 0.1917, 0.8389], ["Al", 0.8944, 0.3345, 0.8831], ["O", 0.8198, 0.2337, 0.7583], ["Al", 0.1547, 0.8755, 0.929], ["N", 0.3203, 0.2351, 0.7582], ["N", 0.2814, 0.2882, 0.9099], ["O", 0.5064, 0.8908, 0.9009], ["Al", 0.9704, 0.7892, 0.8785], ["Al", 0.2819, 0.0153, 0.8244], ["Al", 0.6638, 0.1696, 0.6668], ["Al", 0.5142, 0.8203, 0.7655], ["O", 0.1679, 0.899, 0.9652], ["O", 0.5086, 0.5355, 0.962], ["N", 0.3815, 0.6759, 0.6529], ["Al", 0.1227, 0.6358, 0.8464], ["Al", 0.6364, 0.3764, 0.7334], ["N", 0.2026, 0.4711, 0.8051], ["O", 0.8512, 0.0284, 0.7335], ["O", 0.5629, 0.002, 0.6495], ["O", 0.6991, 0.4537, 0.8476], ["O", 0.3626, 0.8731, 0.6922], ["Al", 0.8436, 0.8296, 0.6656], ["Al", 0.6274, 0.5579, 0.8309], ["Al", 0.6493, 0.1656, 0.7808], ["Al", 0.7228, 0.865, 0.7214], ["Al", 0.2549, 0.8372, 0.7614], ["O", 0.3419, 0.7413, 0.7479], ["O", 0.3716, 0.9713, 0.8513], ["N", 0.1443, 0.3664, 0.6532], ["Al", 0.9579, 0.7707, 0.8177], ["N", 0.0553, 0.1921, 0.7668], ["O", 0.3396, 0.5042, 0.7053], ["N", 0.5222, 0.4841, 0.7967], ["Al", 0.8371, 0.4521, 0.943], ["Al", 0.4777, 0.3159, 0.6676], ["N", 0.8377, 0.4831, 0.7368], ["Al", 0.9862, 0.6575, 0.6656], ["Al", 0.4184, 0.8627, 0.8222], ["Al", 0.8649, 0.1097, 0.7684], ["O", 0.1754, 0.3601, 0.9604], ["O", 0.6729, 0.9058, 0.8513], ["O", 0.8396, 0.2275, 0.6503], ["N", 0.0576, 0.7541, 0.8506], ["Al", 0.3312, 0.131, 0.7255], ["Si", 0.4567, 0.2932, 0.7842], ["Al", 0.874, 0.8908, 0.9281], ["Al", 0.3271, 0.5021, 0.6663], ["O", 0.2328, 0.0187, 0.6925], ["Al", 0.4152, 0.4687, 0.9245], ["N", 0.3148, 0.7138, 0.8538], ["N", 0.0015, 0.0579, 0.9505], ["O", 0.8255, 0.4421, 0.9043], ["N", 0.7606, 0.1659, 0.8703], ["N", 0.5849, 0.2786, 0.768], ["N", 0.3221, 0.5533, 0.9106], ["Si", 0.2208, 0.8706, 0.6845], ["Al", 0.7314, 0.1138, 0.8325], ["Al", 0.9407, 0.1908, 0.9383], ["O", 0.3373, 0.4918, 0.7579], ["N", 0.9905, 0.4485, 0.8505], ["O", 0.6871, 0.834, 0.6531], ["O", 0.9515, 0.3375, 0.6984], ["N", 0.5153, 0.9745, 0.9599], ["Al", 0.3576, 0.8595, 0.8791], ["N", 0.4913, 0.7516, 0.8023], ["Al", 0.3989, 0.4011, 0.7295], ["N", 0.7667, 0.7432, 0.8226], ["O", 0.7926, 0.5789, 0.9609], ["Si", 0.3098, 0.1665, 0.8911], ["Al", 0.4086, 0.8292, 0.9353], ["O", 0.6143, 0.2897, 0.6512], ["Al", 0.9158, 0.3729, 0.7334], ["O", 0.2132, 0.0423, 0.915], ["N", 0.5924, 0.4789, 0.9184], ["O", 0.0628, 0.7549, 0.6993], ["Al", 0.6938, 0.9988, 0.8894], ["Al", 0.2749, 0.5717, 0.7325], ["Al", 0.0658, 0.062, 0.8418], ["O", 0.0082, 0.5085, 0.9582], ["O", 0.3864, 0.1879, 0.8114], ["O", 0.0765, 0.9822, 0.7427], ["O", 0.7893, 0.6719, 0.8818], ["O", 0.9927, 0.5043, 0.653], ["O", 0.7876, 0.0192, 0.8004], ["O", 0.7666, 0.088, 0.924], ["Al", 0.1863, 0.3721, 0.8949], ["Al", 0.1593, 0.1108, 0.6715], ["O", 0.3493, 0.9891, 0.7394], ["Al", 0.8403, 0.4362, 0.8257], ["O", 0.6332, 0.7656, 0.7531], ["O", 0.7585, 0.8802, 0.9006], ["O", 0.5828, 0.5074, 0.7383], ["O", 0.1586, 0.1986, 0.7033], ["Al", 0.6806, 0.8488, 0.8147], ["N", 0.467, 0.296, 0.707], ["Si", 0.9935, 0.3563, 0.665], ["O", 0.8486, 0.2127, 0.9677], ["O", 0.3612, 0.2163, 0.9594], ["O", 0.775, 0.2683, 0.8113], ["O", 0.6199, 0.1477, 0.703], ["O", 0.3041, 0.6728, 0.959], ["N", 0.666, 0.2951, 0.9556], ["O", 0.0993, 0.4645, 0.7443], ["O", 0.2435, 0.4252, 0.8601], ["O", 0.4685, 0.2067, 0.8997], ["Al", 0.169, 0.5027, 0.9401], ["O", 0.3175, 0.1875, 0.6501], ["O", 0.1606, 0.8051, 0.6516], ["O", 0.2362, 0.1183, 0.8599], ["Si", 0.6676, 0.6013, 0.9463], ["O", 0.0719, 0.7372, 0.754], ["O", 0.9814, 0.8122, 0.9177], ["O", 0.2915, 0.8746, 0.7988], ["O", 0.5791, 0.9946, 0.7556], ["Al", 0.7117, 0.492, 0.8857], ["Al", 0.1008, 0.3703, 0.8352], ["Al", 0.9738, 0.8061, 0.7293], ["N", 0.9984, 0.9928, 0.654], ["O", 0.8407, 0.8174, 0.7053], ["Al", 0.5271, 0.8357, 0.6671], ["Al", 0.0354, 0.1128, 0.7295], ["Al", 0.6763, 0.1284, 0.9497], ["Al", 0.378, 0.5997, 0.8691], ["Al", 0.149, 0.3794, 0.7716], ["O", 0.9472, 0.9253, 0.8645], ["N", 0.9122, 0.5889, 0.8009], ["O", 0.2604, 0.8166, 0.9136], ["N", 0.0262, 0.3429, 0.9126], ["Al", 0.6543, 0.6234, 0.767], ["N", 0.8423, 0.6711, 0.653], ["Al", 0.3881, 0.5522, 0.797], ["O", 0.7391, 0.7691, 0.9525], ["O", 0.541, 0.6107, 0.8592], ["Al", 0.5175, 0.2845, 0.9345]]}, "definitions": "The barrier for holes is the channel's valence edge less the insulator's, and that for electrons is the insulator's conduction edge less the channel's. By our own rule, the glass's valence edge passes over one filled level for every 20 anions, which in oxides usually puts it 0.2 to 0.7 eV under the highest, and with nitrogen can put it further. Its conduction edge passes over up to as many empty levels that are spread over fewer than ten atoms.", "run_times": ["r²SCAN and HSE06 on the channel's crystal (4 atoms): 11 s on 16 vCPUs (Intel Xeon).", "melt, quench and vibrations of the glass with PET-MAD, 6 runs (129 atoms): 1,399 to 3,285 s each on 4 vCPUs (AMD EPYC, Intel Xeon).", "r²SCAN relaxation of the glass in the DFT code, 6 runs (129 atoms): 130 to 382 s each on 16 vCPUs (Intel Xeon).", "levels of the glass in the DFT code, once with HSE06 and twice with dielectric-dependent PBE0, 6 runs (129 atoms): 133 to 316 s each on 16 vCPUs (AMD EPYC, Intel Xeon).", "melt and quench of the insulator on the channel with PET-MAD, 10 runs (312 atoms): 1,296 to 5,108 s each on 16 vCPUs (AMD EPYC, Intel Xeon).", "r²SCAN relaxation of the stack in the DFT code, 10 runs (402 atoms): 342 to 895 s each on 16 vCPUs (AMD EPYC, Intel Xeon)."]}